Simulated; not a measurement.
{"property": "capture of carriers at a defect's level", "host": "monoclinic HfO₂", "formula": "HfO2", "space_group": "P2_1/c", "defect": "a vacancy of Hf next to an interstitial H", "symbol": "v_Hf–H_i", "level": "(+1/0)", "method": "Every value is calculated by DFT, and not measured, in our plane-wave PAW DFT code. Each is under its method's name: the screened hybrid HSE06; DD-r²SCAN, which is r²SCAN with a share of 1/ε∞ = 0.22 of unscreened exact exchange; the middle-range hybrid HISS; or plain r²SCAN, whose gap is too narrow. The cell has 144 sites, on r²SCAN's lattice, with one mean-value k-point and smooth cutoffs centred on 510 eV (HSE06 and HISS) and 540 eV (DD-r²SCAN and r²SCAN). Each charge's start came from a search of many sites, shapes and spins in r²SCAN and HSE06, on an earlier build. HSE06 relaxed those starts. To find two states that a downhill path joins, one charge's structure is then given the other charge and relaxed. Each method relaxed both states at those spins, and followed each along the line through the minima, with closed shells kept unpolarised. Lower electronic states were searched for at both minima's structures, and not at the other points. The points take a looser SCF tolerance than the default, which moved a test's energy by under 0.2 meV. Where the carrier leaves its orbital on the defect, the difference of the two curves is extended as a straight line. Levels have Kumagai and Oba's correction (Phys. Rev. B 89, 195205), and count from that method's own band edges. The ions beyond the cell are added, as a second vibration that a point charge displaces, to the relaxation energies, Huang–Rhys factors, light, barriers and cross-sections. Cross-sections follow Alkauskas, Yan and Van de Walle (Phys. Rev. B 90, 075202), on each method's anharmonic curves. All take HSE06's electron–phonon coupling with the bands within 26 meV of the edge, uncorrected for the cell's charge, and a point charge's Sommerfeld factor at HSE06's harmonic mean mass. That analysis is by our own code. There is no spin–orbit coupling, dispersion term, vibrational entropy or narrowing of the gap by vibrations.", "lab_check": {"result": "This kind missed most of the marks that were set before it was compared with measurements. Only its levels passed. The figures are HSE06's, mostly for Si, Ge and GaN, and no gate oxide or silicon nitride was checked.", "levels": "Passed in HSE06 and DD-r²SCAN, and missed in the other two. 55 of 57 were found, and missed by 0.13 eV on average (10% of the gap), and by up to 0.67. DD-r²SCAN's missed by 0.13, HISS's by 0.18 and r²SCAN's by 0.28. Differences within a host missed by 0.14 eV, which is 90% of their mean size, though those over 0.2 eV had the right sign in 93% of pairs. The only three in oxides (Ga₂O₃ and ZnO) were all about 0.4 eV too shallow (34 to 71% of their depth). HSE06's gaps of GaN and AlN are 8% too narrow, and the other hybrids' 5 to 16% too wide. Oxides' gaps may be further off.", "relaxation_energies": "Missed. 20 were too large by 0.17 eV on average (53% of the measured mean), as an offset and not a factor, and the other hybrids' were larger still. In GaN about 0.07 eV of that comes from how the measured ones are defined. Changes within a host were good to 28%, and those over 0.1 eV had the right sign in 96% of pairs. Ten phonon energies were 37% too low, largely as they leave out the ions beyond the cell.", "light": "Missed. All 16 energies were too low, by 0.45 eV on average (17%; DD-r²SCAN's missed by 12% and HISS's by 11%) and by up to 1.3 in ZnO, though changes over 0.2 eV within a host all had the right sign. Ten widths in GaN were within 11% on average, but their order was unreliable.", "cross_sections": "Missed badly. 30 of 44 got a value. The 16 that release under three times their relaxation energy were off by a median factor of 10, and by up to 10⁵. The other 14 were off by a median factor of about 6,000, and by up to 10¹⁰ or more, nearly all too low, as were all 7 at attractive centres.", "barriers": "Missed. The cross-sections' own had a value for only 11, which missed by 0.02 eV on average, or as much as their size. Of the 16 classical barriers on the curves, 8 were under 0.1 eV, and the rest were 0.12 to 2.3 eV. So a high barrier or a small cross-section here doesn't show that the real capture is slow."}, "known_error": "A random sample, of 69 levels of 25 defects, was repeated in HSE06 in a cell about twice as large, at one k-point. In gaps over 2 eV the levels moved by 0.3% of the gap on average, the relaxation energies by 1.5% of their mean and the barriers by 5% of theirs. In narrower gaps those were 1.3%, 7% and 27%, the last mostly in a few cases. Cross-sections typically moved under twofold, but at worst by over 10⁵ (in Ge). By the later, fuller set of those repeats, about one in nine distances between the minima, and one in seven Huang–Rhys factors, moved by 10% or more. Searching 26 crossings in all coordinates changed their barriers by about 20% of their mean, and lowered 5 by over 0.1 eV. In a small cell, VASP's HSE06 repeated 172 sums of the two relaxation energies to 0.3% of their mean in the wider gaps, and to 0.5% in the narrower. In one more it ended in another electronic state, and was 55% higher. A barrier that rests on an extended curve is rough. Searching 61 defects again, with three times the random moves, found a lower state at 7 of their 183 stable charges (4%).", "definitions": "Q is the mass-weighted distance along the straight line from the higher charge's minimum (x = 0) to the lower's (x = 1). A charge's relaxation energy is its energy at the other's structure above its own minimum. Its phonon energy is from the cell's curvature along Q about that minimum, and its Huang–Rhys factor counts the phonons in its relaxation. A barrier on the curves is the least classical energy at which the two states meet, with the carrier at its band's edge. Tunnelling or a crossing off the line can make a real activation energy far lower, and a repulsive centre's field adds to it. Marcus's is (released − λ)²/4λ, for the mean relaxation energy λ, where the two are within twofold. A capture is inverted if it releases more than the final charge's relaxation energy. Light's energies are vertical ones, between the level and that band's edge. They're given where they lie in the gap and both charges keep the carrier on the defect, and don't show that it glows. A width is at half height, for a Gaussian. It takes one vibration along the line for all those in the cell, and so is narrower than they would give wherever soft and stiff ones both take part. A cross-section is for direct capture by many phonons alone, into one final structure, and is the coefficient over √(3kT/m), with the density-of-states mass. It leaves out capture through excited or hydrogen-like states, other vibrations, Auger capture and light, so a real one can be far larger. The carrier is taken to be in its band, though many oxides trap holes by themselves. A host's atom between the sites, with an empty site beside it, has sometimes just swung aside by about 1 Å, with its bonds whole. A small v is a vacancy.", "notes_with_values_in_HSE06_unless_they_name_another_method": ["In this host HSE06 traps a hole with no defect, about 0.11 eV from its band's edge. So a defect binds one only by as much as its level is deeper than that.", "Some of these results are doubtful; see the notes after them."], "band_gap_eV": {"HSE06": 5.72, "DD-r²SCAN": 6.58, "HISS": 6.58, "r²SCAN": 4.59}, "level_above_valence_band_eV": {"HSE06": 1.66, "DD-r²SCAN": 1.92, "HISS": 2.17, "r²SCAN": 0.79}, "distance_between_the_minima_u½Å": {"HSE06": 5.4, "DD-r²SCAN": 5.33, "HISS": 5.42, "r²SCAN": 5.16}, "longest_move_of_an_atom_Å": {"HSE06": 0.75, "DD-r²SCAN": 0.76, "HISS": 0.79, "r²SCAN": 0.68}, "part_of_each_relaxation_energy_from_ions_beyond_the_cell_eV": 0.28, "states": [{"charge": 1, "net_spin_μB": 0, "structure_in_HSE06": "One O lies between the sites, with 2 O at 1.40 to 1.43 Å and 1 Hf at 2.71 Å. One H lies between the sites, with 1 O at 0.97 Å. A 7-fold site of Hf is empty, 1.01 Å from the O and 1.21 Å from the H. A 3-fold site of O is empty, 1.68 Å from the O and 3.17 Å from the H. The two empty sites are 2.05 Å apart. Those two atoms are 1.90 Å apart.", "relaxation_is_a_rough_one_from_an_extended_curve_in": "r²SCAN", "relaxation_energy_eV": {"HSE06": 2.27, "DD-r²SCAN": 2.41, "HISS": 2.79, "r²SCAN": 1.5}, "phonon_energy_meV": {"HSE06": 61, "DD-r²SCAN": 63, "HISS": 70, "r²SCAN": 49}, "Huang_Rhys_factor": {"HSE06": 36.0, "DD-r²SCAN": 37.0, "HISS": 39.0, "r²SCAN": 28.0}}, {"charge": 0, "net_spin_μB": 1, "structure_in_HSE06": "One O lies between the sites, with 1 O at 1.30 Å and 1 Hf at 2.81 Å. One H lies between the sites, with 1 O at 0.97 Å. A 7-fold site of Hf is empty, 1.32 Å from the O and 1.17 Å from the H. A 3-fold site of O is empty, 1.36 Å from the O and 3.09 Å from the H. The two empty sites are 2.05 Å apart. Those two atoms are 2.39 Å apart.", "relaxation_energy_eV": {"HSE06": 4.02, "DD-r²SCAN": 4.24, "HISS": 4.46, "r²SCAN": 3.58}, "phonon_energy_meV": {"HSE06": 28, "DD-r²SCAN": 29, "HISS": 30, "r²SCAN": 26}, "Huang_Rhys_factor": {"HSE06": 140.0, "DD-r²SCAN": 140.0, "HISS": 140.0, "r²SCAN": 130.0}}], "electron_capture": {"reaction": "v_Hf–H_i(+1) + e⁻ → v_Hf–H_i(0)", "centre": "attractive", "energy_released_eV": {"HSE06": 4.06, "DD-r²SCAN": 4.66, "HISS": 4.41, "r²SCAN": 3.8}, "barrier_rests_on_an_extended_curve_in": "HSE06, DD-r²SCAN, HISS and r²SCAN", "barrier_on_the_curves_eV": {"HSE06": 0.01, "DD-r²SCAN": 0.0, "HISS": 0.02, "r²SCAN": 0.0}, "Marcus's_barrier_eV": {"HSE06": 0.07, "DD-r²SCAN": 0.13, "HISS": 0.04}, "emitted_light_eV": {"DD-r²SCAN": 0.41, "r²SCAN": 0.21}, "no_cross_section": "No usable electron–phonon coupling was obtained."}, "hole_capture": {"reaction": "v_Hf–H_i(0) + h⁺ → v_Hf–H_i(+1)", "centre": "neutral", "energy_released_eV": {"HSE06": 1.66, "DD-r²SCAN": 1.92, "HISS": 2.17, "r²SCAN": 0.79}, "barrier_on_the_curves_eV": {"DD-r²SCAN": 0.08}, "Marcus's_barrier_eV": {"HSE06": 0.17, "DD-r²SCAN": 0.15, "HISS": 0.15}, "absorbed_light_that_frees_the_carrier_eV": {"HSE06": 5.68, "DD-r²SCAN": 6.17, "r²SCAN": 4.37}, "doubts_on_the_cross_section": "The coupling was taken at a minimum beyond the stretch over which the curves follow one orbital, so it may be another orbital's. A value over 1.4e-14 cm² passes what s-wave scattering allows at 300 K, so it only shows that the capture is very fast.", "direct_multiphonon_cross_section_at_300_K_cm²": {"HSE06": 2.4e-15, "DD-r²SCAN": 1.6e-14, "HISS": 2.6e-15, "r²SCAN": 2.3e-16}, "its_range_among_the_hybrids_in_decades": 0.8, "in_HSE06": {"coupling_eV_per_u½Å": 0.043, "coupling_taken_at": "v_Hf–H_i(+1)", "Sommerfeld_factor_at_300_K": 1.0, "coefficient_at_300_K_cm³_per_s": 1.6e-08, "cross_section_cm²": {"150 K": 4.3e-16, "450 K": 5.5e-15}, "its_activation_energy_near_300_K_eV": 0.06}}, "agreement_between_methods": {"the_level_lies": {"in the gap's lower half": "HSE06, DD-r²SCAN, HISS and r²SCAN"}, "the_lower_barrier_on_the_curves_is": {"the electron's": "HSE06, DD-r²SCAN, HISS and r²SCAN"}, "the_electron's_capture_is": {"inverted": "HSE06, DD-r²SCAN and r²SCAN", "not inverted": "HISS"}, "the_hole's_capture_is": {"not inverted": "HSE06, DD-r²SCAN, HISS and r²SCAN"}, "range_of_λ_among_the_hybrids_as_percent_of_its_mean": 14}, "atoms_in_HSE06": {"orbital_that_takes_the_carrier": "By Löwdin's projections at x = 0.43 and one k-point, which can make like atoms differ, it has 43% on O1 (mostly p), 30% on O4 (mostly p) and 14% on O3 (mostly p), and 1% on the half of the atoms that is furthest from the defect.", "bonds_and_near_distances_that_change_most_Å_from_+1_to_0": ["O4–O1 1.428 → 2.510", "O4–O3 2.293 → 2.892", "O4–O6 4.009 → 4.342", "Hf5–O4 2.221 → 1.955", "O4–O7 4.288 → 4.532", "Hf2–O4 2.126 → 1.928", "Hf2–O10 2.133 → 2.266", "O12–Hf5 2.127 → 2.257", "Hf2–O5 2.049 → 2.149"], "columns": "atom | place at x = 0, in Å from the defect's middle | move to x = 1, in Å | moments at x = 0 and 1, in μB | Bader charges likewise", "nearest_atoms": ["H1 | -1.40 -0.57 0.20 | 0.07 0.04 0.06 | 0.00 0.00 | 0.64 0.64", "O1 | 0.49 -0.42 0.03 | 0.39 0.30 -0.57 | 0.00 0.61 | -0.09 -0.24", "O2 | -1.99 -1.14 0.74 | 0.01 0.03 -0.03 | 0.00 0.00 | -1.35 -1.35", "O3 | 0.82 -1.50 -0.80 | 0.10 0.14 -0.13 | 0.00 0.30 | -0.69 -0.57", "O4 | 0.52 -0.87 1.39 | -0.17 0.14 0.45 | 0.00 0.03 | -0.72 -1.29", "O5 | 3.31 1.50 0.82 | -0.02 -0.02 -0.02 | 0.00 0.00 | -1.42 -1.44", "Hf1 | 2.59 2.72 -0.81 | -0.01 -0.03 0.01 | 0.00 0.00 | 2.74 2.74", "Hf2 | 2.14 0.34 2.04 | -0.14 -0.08 -0.03 | 0.00 0.00 | 2.74 2.74", "O6 | -1.62 -1.21 -1.99 | 0.02 0.00 -0.03 | 0.00 0.00 | -1.36 -1.36", "O7 | -1.15 1.52 -1.76 | -0.02 0.02 -0.02 | 0.00 0.00 | -1.34 -1.34", "O8 | -1.63 1.60 1.03 | 0.00 0.02 0.00 | 0.00 0.00 | -1.35 -1.35", "Hf3 | -2.63 -2.64 -0.76 | 0.03 0.03 0.01 | 0.00 0.00 | 2.78 2.78", "O9 | 1.71 1.79 -2.44 | 0.02 0.04 -0.06 | 0.00 0.01 | -1.36 -1.36", "Hf4 | -3.08 0.45 1.94 | 0.03 0.00 0.00 | 0.00 0.00 | 2.77 2.77", "Hf5 | -0.89 -2.27 2.37 | 0.08 0.07 0.02 | 0.00 0.00 | 2.78 2.76", "O10 | 3.21 1.42 3.54 | -0.01 0.00 0.00 | 0.00 0.00 | -1.41 -1.42", "O11 | 0.00 -1.40 4.07 | -0.14 -0.21 0.28 | 0.00 0.00 | -1.37 -1.36", "O12 | -1.90 -3.73 3.54 | -0.03 -0.04 0.02 | 0.00 0.00 | -1.41 -1.41"]}, "curves_in_HSE06": {"columns": "x | Q in u½Å | the cell's energy in eV above its own minimum, of v_Hf–H_i(+1) | of v_Hf–H_i(0). Brackets mark a point that the curve leaves out, as one charge's electrons are changing their state there or before it, and a dash one that wasn't obtained.", "points": ["-0.34 | -1.85 | 2.653 | (6.672)", "-0.27 | -1.46 | 1.444 | (5.454)", "-0.19 | -1.04 | 0.624 | (4.615)", "-0.14 | -0.76 | 0.299 | (4.266)", "0.00 | 0.00 | 0.000 | (3.733)", "0.14 | 0.77 | 0.172 | 2.699", "0.29 | 1.54 | 0.506 | 1.640", "0.43 | 2.31 | 0.856 | 0.952", "0.57 | 3.08 | 1.181 | 0.512", "0.71 | 3.86 | 1.479 | 0.225", "0.86 | 4.63 | 1.751 | 0.056", "1.00 | 5.40 | 1.983 | 0.000", "1.23 | 6.61 | 2.339 | 0.140", "1.47 | 7.92 | 2.867 | 0.598", "1.72 | 9.27 | (3.682) | 1.396", "1.98 | 10.70 | – | 2.591"]}, "host_crystal": {"primitive_cell_Å": ["5.1136 0.0000 -0.0068", "0.0000 5.1816 0.0000", "-0.8647 0.0000 5.2237"], "supercell_matrix": [[-1, 2, -1], [1, 2, 1], [2, -1, -1]], "nearest_image_Å": 12.4, "means_over_directions_in_r²SCAN": {"optical_permittivity": 4.55, "static_permittivity": 17.6, "mean_longitudinal_optical_phonon_meV": 83}, "masses_of_one_band_and_valley_in_HSE06": {"electron": {"density_of_states": 1.6, "harmonic_mean": 1.3}, "hole": {"density_of_states": 3.1, "harmonic_mean": 2.7}}}, "notes_on_the_results": {"notes_with_values_in_HSE06_unless_they_name_another_method": ["At the other charge's structure v_Hf–H_i(+1) has a lower electronic state than the one whose values are given: by 0.64 eV in HSE06 (net spin 2 μB), 0.84 eV in DD-r²SCAN (net spin 2 μB) and 0.79 eV in HISS (net spin 2 μB).", "This v_Hf–H_i(0) lies 0.52 eV above the lowest that was found at that charge, and so is metastable. The level between the two charges' lowest states is at 1.14 eV from the valence band's edge.", "In HSE06, DD-r²SCAN, HISS and r²SCAN the carrier changes its orbital on the defect between the minima. The curves keep to one orbital, so barriers beyond that change are less sure.", "In HSE06, DD-r²SCAN, HISS and r²SCAN an atom moves by over 0.6 Å, so one straight vibration describes the change only roughly."]}, "run_times": ["HSE06 relaxation and search for lower electronic states in our DFT code, 4 runs (144 atoms): 30 to 123 s each on one H100.", "HSE06 in our DFT code: both charges' relaxations, the points of both curves, and the searches for lower electronic states (144 atoms): 391 s on one H100.", "HSE06 relaxation of the perfect supercell, and band edges in the primitive cell, in our DFT code (144 atoms): 19 s on one H200.", "HSE06 electron–phonon couplings with the band edges in our DFT code (144 atoms): 80 s on one H100.", "DD-r²SCAN in our DFT code: both charges' relaxations, the points of both curves, and the searches for lower electronic states (144 atoms): 484 s on one H100.", "DD-r²SCAN relaxation of the perfect supercell, and band edges in the primitive cell, in our DFT code (144 atoms): 17 s on one H200.", "HISS in our DFT code: both charges' relaxations, the points of both curves, and the searches for lower electronic states (144 atoms): 442 s on one H100.", "HISS relaxation of the perfect supercell, and band edges in the primitive cell, in our DFT code (144 atoms): 49 s on one H200.", "r²SCAN in our DFT code: both charges' relaxations, the points of both curves, and the searches for lower electronic states (144 atoms): 1,538 s on 32 vCPUs (AMD EPYC 9755).", "r²SCAN relaxation of the perfect supercell, and band edges in the primitive cell, in our DFT code (144 atoms): 20 s on 32 vCPUs (AMD EPYC)."]}